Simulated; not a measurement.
{"property": "core-level binding energies and their shifts (XPS)", "surface": "Ru(0001), with a quarter layer of O in hcp hollows (2×2)", "species": "MgCp2 (bis(cyclopentadienyl)magnesium), adsorbed whole. Its Mg is bonded to 1 O of the surface; 2 of its C are each bonded to 1 Ru of the surface. Within the adsorbate 2 Mg–C bonds opened.", "structure_from": "r²SCAN+rVV10 in our DFT code relaxed it, after a search with a learned potential. It's the lowest structure found in which the adsorbate stays whole, and its reactions, which may lead lower, weren't searched for. In that functional it lies at -1.98 eV from the clean slab and the free adsorbate.", "series": ["Core levels after adsorption of the compounds MCp2 on Ru(0001), with a quarter layer of O in hcp hollows (2×2), changing the central atom M", "Core levels after adsorption of MgCp2 on metals with adsorbed O, changing the metal, with its usual cover of O", "Core levels after adsorption of MgCp2 on the metals, nitrides and oxides that meet in selective deposition, changing the surface", "Core levels after adsorption of MgCp2 on Ru(0001), changing how the surface is ended"], "slab": "The slab was cut from the bulk crystal, with 4 atomic layers. The lowest 2 are held at the bulk's places. Here its cell has 64 Ru, 4 O, Mg, 10 C and 10 H in all, on 1.01 nm², which makes 0.99 of the added species per nm².", "definition": "A binding energy is the energy that takes one electron out of that atom's core shell, with the other electrons relaxed and the nuclei held, as in the main line of an X-ray photoelectron spectrum (XPS). It counts from the Fermi level. For a shift from a gas, the clean face's work function is added. A shift is this line less the other, so that a positive one is a higher binding energy. Its initial-state part is the change in the depth of the shell's Kohn–Sham level without a hole, and its final-state part is the rest, which is negative where the hole is better screened. Satellites, multiplets and vibrations are left out.", "method": "Plane-wave PAW DFT in VASP 6.6.1, in r²SCAN, RPBE and PBEsol, all on that one structure, with a cutoff of 450 eV, real-space projectors, Gaussian smearing of 0.15 eV, a shifted 3×3 mesh, and the Coulomb kernel cut off across the vacuum. The PAW files are Ru, O, Mg_GW, C and H. Each energy is the difference of two self-consistent total energies, with and without the hole (ΔSCF). The hole is spherical and has no spin, and the rest of the core is frozen. The runs have no spin. The electron goes to the Fermi level. Our own classical correction, for a charge and its mirror image with the calculated dipole, takes out the repulsion of the hole's periodic images. Charges are Bader's, from critic2, and count the hole's own. They're only a rough guide to a shift, since a hole makes its atom's basin swell, and the border between two atoms of one element moves easily. So a species' gain of Bader electrons overstates what the hole draws from the slab, most of all where its atom is bonded to the surface. A bond here is a distance within about 0.4 Å of the sum of two covalent radii.", "scale": "The calculation gives only differences, so each functional is made to match one measured line of each element, which no shift depends on: Mg 2p3/2 at 49.5 eV from the Fermi level in magnesium (as given by the X-Ray Data Booklet); C 1s at 290.84 eV in CH4 gas (as given by Wang and Chong, 2025); Ru 3d5/2 at 280 eV from the Fermi level in ruthenium (as given by the X-Ray Data Booklet); O 1s at 539.9 eV in H2O gas (as given by Ozaki et al., 2016).", "known_errors": "Our lab check was on faces of metals, clean and with atoms or small molecules. r²SCAN missed 19 measured shifts of the substrate's own top atoms by 0.07 eV on average, or 20% of their mean size (RPBE by 0.06 eV and PBEsol by 0.06 eV), and by 0.1 at most, and had the right sign in 15 of the 15 of 0.2 eV or more. It missed 34 binding energies by 0.20 eV on average, or 0.05% (RPBE by 0.26 eV and PBEsol by 0.27 eV), and by 0.7 at most. In a change of those from one species or surface to another it missed by 0.29 eV, or 23% of the changes' mean size. That met our own marks. It had no case like this one, with such a species on this sort of substrate, so these values' errors may be larger. The scale of Mg is set in a metallic crystal, and carries over to other materials less well. On such scales r²SCAN's binding energies of gases were off from measurements by -0.1 to +0.1 eV for Sn, -1.2 to -0.3 eV for Ti, -1.1 to -0.3 eV for Cr, +0.3 to +0.4 eV for Fe and +0.2 to +0.9 eV for Co (at most 0.3%), and no other element was tested. A distance between such a line and another element's has that error too, and shifts between like compounds should be surer. On the molecules by which we chose the PAW files, r²SCAN's shifts differed on average from those of all-electron PySCF, whose whole core relaxes, by 0.29 eV for Mg (12%; 4 molecules; 0.07 eV in the final-state part alone), 0.05 eV for C (1%; 10 molecules; 0.03 eV in the final-state part alone), 0.34 eV for Ru (5%; 3 molecules; 0.07 eV in the final-state part alone) and 0.03 eV for O (2%; 8 molecules; 0.05 eV in the final-state part alone). In tests on Al, Cu or Ru, a line moved by 0.02 eV on average and 0.07 at most with the holes twice as far apart, at the same coverage (6 holes, in PBEsol); by 0.01 eV on average and 0.02 at most with a finer k-mesh (6 holes, in PBEsol); by 0.04 eV on average and 0.14 at most with a cutoff of 600 eV and exact projectors (6 holes, in r²SCAN). At the top of a tall species the holes' distance moved one by 0.11 eV. No thicker slab of a metal was tested. No shift of a surface species from a free molecule was checked against measurements, and such a one also has the error of the face's vacuum level. The lines are for this coverage, and include the field of the species in the other cells. In three PBEsol tests outside metals, a quarter of the coverage moved a line by 0.14 to 0.37 eV, or 14 to 27% of the species' change to the vacuum level. A line also depends on its structure: bonds 0.02 Å shorter moved one molecule's Hf 4f by 0.22 eV.", "doubts_on_the_structure": ["It counts as whole, but has 3 Mg–C bonds stretched by over 18%, and so has gone part of the way to a reaction."], "substrate": {"about": "Its own lines are of a hole in a supercell of 96 atoms of the bulk crystal, at the slab's calculated lattice. The scales' crystals have lattices of their own, so even a pure metal's line can differ a little from the one that sets its scale.", "binding_energy_eV": {"Ru 3d5/2": {"r²SCAN": 279.99, "RPBE": 280.0, "PBEsol": 279.99}}, "clean_face's_work_function_eV": {"r²SCAN": 5.21, "RPBE": 5.02, "PBEsol": 5.3}, "work_function_with_the_species_in_r²SCAN_eV": 4.22}, "lines": [{"line": "Mg 2p3/2", "atom": "Mg1", "which_is": "Mg in MgCp2, bonded to 6 C, and to O of the surface", "atoms_like_it_with_itself": 1, "bond_lengths_ang": {"C": [2.31, 2.37, 2.39, 2.39, 2.4, 2.4], "surface O": [1.97]}, "height_over_the_clean_face's_outermost_heavy_atom_ang": 1.6, "binding_energy_eV": {"r²SCAN": 50.65, "RPBE": 50.63, "PBEsol": 50.45}, "shifts": [{"from": "free MgCp2's Mg bonded to 10 C", "eV": {"r²SCAN": -0.8, "RPBE": -0.87, "PBEsol": -0.75}, "initial-state_part_in_r²SCAN_eV": 1.34, "final-state_part_in_r²SCAN_eV": -2.14}], "in_r²SCAN": {"bader_charge_without_and_with_the_hole_e": [1.65, 1.96], "species'_gain_of_bader_electrons_with_the_hole": 0.65, "correction_for_the_hole's_images_already_included_eV": -0.03}}, {"line": "C 1s", "atom": "C2", "which_is": "C in MgCp2, bonded to H and 2 C, and to Ru of the surface", "atoms_like_it_with_itself": 1, "bond_lengths_ang": {"H": [1.1], "C": [1.45, 1.45], "surface Ru": [2.31]}, "height_over_the_clean_face's_outermost_heavy_atom_ang": 1.1, "binding_energy_eV": {"r²SCAN": 283.46, "RPBE": 283.53, "PBEsol": 283.6}, "shifts": [{"from": "free MgCp2's C bonded to H, 2 C and Mg", "eV": {"r²SCAN": -1.3, "RPBE": -1.34, "PBEsol": -1.17}, "initial-state_part_in_r²SCAN_eV": 1.21, "final-state_part_in_r²SCAN_eV": -2.51}], "in_r²SCAN": {"bader_charge_without_and_with_the_hole_e": [-0.25, -1.21], "species'_gain_of_bader_electrons_with_the_hole": 0.6, "correction_for_the_hole's_images_already_included_eV": -0.02}}, {"line": "C 1s", "atom": "C3", "which_is": "C in MgCp2, bonded to H, 2 C and Mg, and to Ru of the surface", "atoms_like_it_with_itself": 1, "bond_lengths_ang": {"H": [1.1], "C": [1.43, 1.43], "Mg": [2.37], "surface Ru": [2.57]}, "height_over_the_clean_face's_outermost_heavy_atom_ang": 1.4, "binding_energy_eV": {"r²SCAN": 283.88, "RPBE": 283.9, "PBEsol": 283.98}, "shifts": [{"from": "free MgCp2's C bonded to H, 2 C and Mg", "eV": {"r²SCAN": -0.89, "RPBE": -0.97, "PBEsol": -0.8}, "initial-state_part_in_r²SCAN_eV": 1.49, "final-state_part_in_r²SCAN_eV": -2.38}], "in_r²SCAN": {"bader_charge_without_and_with_the_hole_e": [-0.27, -1.29], "species'_gain_of_bader_electrons_with_the_hole": 0.51, "correction_for_the_hole's_images_already_included_eV": -0.05}}, {"line": "C 1s", "atom": "C4", "which_is": "C in MgCp2, bonded to H, 2 C and Mg", "atoms_like_it_with_itself": 5, "bond_lengths_ang": {"H": [1.08], "C": [1.4, 1.43], "Mg": [2.39]}, "height_over_the_clean_face's_outermost_heavy_atom_ang": 3.3, "binding_energy_eV": {"r²SCAN": 284.16, "RPBE": 284.18, "PBEsol": 284.22}, "shifts": [{"from": "free MgCp2's C bonded to H, 2 C and Mg", "eV": {"r²SCAN": -0.6, "RPBE": -0.69, "PBEsol": -0.56}, "initial-state_part_in_r²SCAN_eV": 1.29, "final-state_part_in_r²SCAN_eV": -1.89}], "in_r²SCAN": {"bader_charge_without_and_with_the_hole_e": [-0.23, -1.29], "species'_gain_of_bader_electrons_with_the_hole": 0.53, "range_of_the_like_atoms'_initial-state_shifts_from_this_one_eV": [-0.08, 0.01], "correction_for_the_hole's_images_already_included_eV": -0.12}}, {"line": "C 1s", "atom": "C5", "which_is": "C in MgCp2, bonded to H and 2 C", "atoms_like_it_with_itself": 3, "bond_lengths_ang": {"H": [1.08], "C": [1.37, 1.44]}, "height_over_the_clean_face's_outermost_heavy_atom_ang": 2.7, "binding_energy_eV": {"r²SCAN": 283.69, "RPBE": 283.71, "PBEsol": 283.76}, "shifts": [{"from": "free MgCp2's C bonded to H, 2 C and Mg", "eV": {"r²SCAN": -1.07, "RPBE": -1.16, "PBEsol": -1.02}, "initial-state_part_in_r²SCAN_eV": 1.08, "final-state_part_in_r²SCAN_eV": -2.15}], "in_r²SCAN": {"bader_charge_without_and_with_the_hole_e": [-0.07, -1.24], "species'_gain_of_bader_electrons_with_the_hole": 0.56, "range_of_the_like_atoms'_initial-state_shifts_from_this_one_eV": [-0.03, 0.33], "correction_for_the_hole's_images_already_included_eV": -0.06}}, {"line": "Ru 3d5/2", "atom": "Ru6", "which_is": "surface Ru bonded to 9 Ru, and to C of the species", "atoms_like_it_with_itself": 2, "bond_lengths_ang": {"Ru": "2.60 to 2.73", "species C": [2.57]}, "height_over_the_clean_face's_outermost_heavy_atom_ang": -1.2, "binding_energy_eV": {"r²SCAN": 279.6, "RPBE": 279.63, "PBEsol": 279.66}, "shifts": [{"from": "the substrate's own line", "eV": {"r²SCAN": -0.39, "RPBE": -0.36, "PBEsol": -0.33}, "initial-state_part_in_r²SCAN_eV": -0.36, "final-state_part_in_r²SCAN_eV": -0.03}], "in_r²SCAN": {"bader_charge_without_and_with_the_hole_e": [0.03, -0.24], "correction_for_the_hole's_images_already_included_eV": 0.0}}, {"line": "O 1s", "atom": "O7", "which_is": "surface O bonded to 3 Ru, and to Mg of the species", "atoms_like_it_with_itself": 1, "bond_lengths_ang": {"Ru": [2.05, 2.07, 2.07], "species Mg": [1.97]}, "height_over_the_clean_face's_outermost_heavy_atom_ang": 0.1, "binding_energy_eV": {"r²SCAN": 530.41, "RPBE": 530.47, "PBEsol": 530.72}, "in_r²SCAN": {"bader_charge_without_and_with_the_hole_e": [-1.09, -0.76], "correction_for_the_hole's_images_already_included_eV": 0.0}}], "agreement_of_the_functionals": {"shifts_whose_sign_they_agree_on": 6, "shifts_whose_sign_they_disagree_on": 0, "their_mean_span": "0.13 eV, or 16% of the shifts' mean size"}, "clean_face's_top_atoms'_binding_energies_in_r²SCAN_eV": ["O bonded to 3 Ru, 0.0 Å deep: 530.12", "Ru bonded to O and 9 Ru, 1.1 Å deep: 280.10", "Ru bonded to 9 Ru, 1.2 Å deep: 279.49", "Ru bonded to 12 Ru, 3.2 Å deep: 280.20"], "structure": {"about": "In Å, with z along the outward normal. The atoms with lines are numbered, and the rest of the species and the slab's nearest atoms follow.", "cell_ang": [[10.788, 0.0, 0.0], [-5.394, 9.343, 0.0], [0.0, 0.0, 22.0]], "atoms": ["Mg1 0.00 0.00 0.00", "C2 -1.96 2.79 -0.43", "C3 0.92 -2.18 -0.17", "C4 1.32 -0.98 1.73", "C5 -0.30 2.66 1.17", "Ru6 0.75 -2.03 -2.73", "O7 0.77 1.05 -1.48", "C 1.88 -1.38 0.52", "C -0.24 -2.29 0.67", "C 0.01 -1.55 1.83", "H 1.80 -0.36 2.48", "H 2.87 -1.15 0.15", "H 1.17 -2.96 -0.91", "H -1.12 -2.86 0.44", "H -0.66 -1.45 2.67", "C -2.15 1.58 0.34", "C -1.16 1.51 1.31", "C -0.80 3.44 0.16", "H -2.85 3.38 -0.64", "H -3.02 0.93 0.25", "H -1.13 0.81 2.13", "H 0.57 2.88 1.78", "H -0.43 4.42 -0.12", "Ru 2.19 0.25 -2.72", "Ru 0.77 2.71 -2.71", "Ru -0.66 0.26 -2.76", "Ru -1.93 2.62 -2.73", "O -1.95 -3.61 -1.59", "O -4.64 1.06 -1.59", "O 3.45 -3.59 -1.61", "Ru 2.03 -4.43 -2.75", "Ru 2.12 -1.26 -4.81", "Ru -0.61 -1.26 -4.81", "Ru 0.75 -3.62 -4.80", "Ru -0.50 4.93 -2.73", "Ru 3.46 -1.95 -2.74", "Ru -1.95 -1.95 -2.71", "Ru -0.52 -4.44 -2.72", "Ru 0.74 -6.63 -2.73", "Ru -3.21 0.24 -2.72", "Ru 0.76 1.07 -4.86", "Ru 3.45 2.62 -2.81"]}, "run_times": ["the ground state of a slab in VASP, in PBEsol and then RPBE and then r²SCAN (89 atoms): 2,309 s on 16 vCPUs (AMD EPYC).", "a core hole of a slab in VASP, in PBEsol and then RPBE and then r²SCAN, 7 runs (89 atoms): 1,508 to 2,868 s each on 16 vCPUs (AMD EPYC, Intel Xeon)."]}